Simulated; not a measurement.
{"subject": "CdTe with Li on 1.56% of the Cd sites (2.3×10²⁰ cm⁻³)", "series": ["Dopants on 1.56% of the Cd sites of CdTe (2.3×10²⁰ cm⁻³)", "Li on Cd in CdTe"], "host": {"name": "CdTe", "space_group": "F-43m", "conventional_vectors_ang": {"a": [6.517, 0.0, 0.0], "b": [0.0, 6.517, 0.0], "c": [0.0, 0.0, 6.517]}, "about": "Its lattice was relaxed beforehand in our DFT code, with r²SCAN+rVV10.", "conduction_edge_at": "Γ", "valence_edge_at": "Γ"}, "cell": {"about": "One neutral dopant in a periodic cell with the undoped lattice, so the dopants form an ordered array, all of them substitutional, with no pairs, clusters or compensating defects. It doesn't show whether so much can be dissolved, or how much of it would be active in a real sample. In particular, one neutral dopant can't form a negative DX centre by taking another's electron.", "formula": "Cd63Te64Li", "nearest_dopants_apart_ang": 18.4, "vectors_ang": [[0.0, 13.034, 13.034], [13.034, 0.0, 13.034], [13.034, 13.034, 0.0]]}, "structure": {"method": "r²SCAN in VASP 6.6.1 (our patched build), on a k-mesh of 3×3×3, through Γ, with our own optimiser. PBEsol first relaxed 6 starts with no symmetry in a cell of 64 atoms: the dopant on its site, with its neighbours moved out or in, with a bond broken in either of two ways, and shaken. r²SCAN then relaxed the lowest few there, each with the symmetry that it nearly had, and the best once more with no symmetry and a bond stretched. The lowest, and up to three others that might be lower at this concentration, were then relaxed in this cell. A form with less symmetry is taken only if it's lower by about 0.03 eV. In r²SCAN, a dopant whose valence differs from the replaced atom's began with a moment, and unless one is given lost it, or was lower without it. A hybrid's own relaxation, which wasn't run, might trap a carrier that this leaves free.", "site": "Cd site, beside 4 Te", "point_group": "-43m", "keeps_the_site's_symmetry": true, "dopant's_move_ang": 0.0, "bonds_ang": ["Te 2.724", "Te 2.724", "Te 2.724", "Te 2.724"], "the_replaced_atom's_bonds_ang": ["Te 2.822", "Te 2.822", "Te 2.822", "Te 2.822"], "atoms_near_the_dopant_ang": ["Li 0.000 0.000 0.000", "Te 1.573 -1.573 -1.573", "Te -1.573 1.573 -1.573", "Te -1.573 -1.573 1.573", "Te 1.573 1.573 1.572"]}, "lattice_strain": {"method": "r²SCAN in VASP 6.6.1 (our patched build): the doped cell's stress, less the undoped cell's and corrected for the plane waves' cutoff and the forces left on its atoms, over the host's stiffness. This is the strain that would free the cell, to first order, averaged over the dopant's orientations. It includes the free carriers' own effect. The bands below are at the undoped lattice, and the gap's further change is the undoped host's under this strain, in r²SCAN.", "known_error": "Against measured lattices, for 17 dopants in Si, Ge, diamond, GaAs, GaSb and two oxides, the median error in the strain over the dopants' density was 0.25 Å³, or 9%, with every sign right, which passed our check. In those oxides, Nb's in SrTiO₃ was 1% too large, and Sn's in In₂O₃ 37% too small. It has no layered host.", "mean_linear_strain_percent": -0.097, "linear_strain_over_the_dopants'_density_ang3": -4.31, "gap's_further_change_eV": 0.009}, "bands": {"method": "Each method is a self-consistent run in VASP 6.6.1 (our patched build) on the structure above, with a Gaussian smearing of 0.08 eV and no spin–orbit coupling. Our own script unfolds its orbitals by projecting them on the host's Bloch states. A doped cell's band edge is where most of the weight of the host's edge state has gone, so the dopant's own states may lie in the gap beyond it. Where the dopant splits degenerate states, an edge or valley is the mean of those that fold onto one k-point of the cell. Changes are from the same cell with no dopant, and an edge's own shift is against the mean potential at the cores of the host's atoms beyond the dopant's neighbours. A share on an atom is that of the weight within all the atoms' spheres. Carriers count as free where over half of their orbital (or 35%, if that gives a whole number of them) lies on the host's few states nearest the edge, or nearly all on its nearest dozen, and the edge itself holds some. Two filled orbitals that share one such state evenly count as one. The plane waves reach 330 eV, with the PAW files Cd_GW, Li_GW and Te_GW. The undoped host's Fermi surface for that many carriers comes from fine k-meshes of its primitive cell, in the same method, at 0 K, and gives the rigid bands' values. The unfolded band's shift and slope at 4 pairs of k-points then give the values with the dopant, and those with the same carriers in a uniform background in its place. Those points lie away from the array's Bragg planes, on HSE06's surface for the nearest of 0.5, 1, 2 or 3 carriers in the cell. An ordered array also slows an orbital just by mixing in the host's states that it folds nearby, as a random alloy wouldn't. So the slope is divided by that which the same mixture of up to 14 of the nearest would have in the rigid bands. The Fermi level and the edges keep the array's repulsion between those states, except among nearly level ones, whose mean is taken. The optical mass is ne²/ε₀ωp², with ωp unscreened, so a measured plasma edge lies lower by about √ε∞. It has no enhancement by phonons. None of these functionals has the carriers' dynamical screening, which narrows a real doped crystal's gap, and only the hybrid has part of their exchange. The absorption edge is the lowest vertical transition that the carriers don't block, whether or not it's allowed, with no excitons or band tails. The band that holds no carriers is taken to shift as its edge does. The array folds host states near the valence edge onto each other, and the dopant's self-consistent potential mixes them. The scattering potential is the root-mean-square matrix element between those that first become nearly level, about 0.12 eV from the edge and 0.42 Å⁻¹ apart, times the cell's volume. Where a second band is nearly level at the same wavevector, the mean includes the element with it too, which may be zero by symmetry. In the Born approximation the rate of scattering between them goes as its square. It isn't a mobility, and says nothing of scattering between other states. It's left out where the dopant mixes them strongly with further levels.", "known_error": "The masses missed our check against measured plasma energies: for 10 pairs of host and dopant, HSE06's median error was 32%, and the meta-GGAs' 19 to 34%. In HSE06, Mo in In₂O₃ got no mass, and counts as a miss. P in Ge was within 1%, Sn in In₂O₃ about 10% too light, C in GaAs 45% too heavy, and Nb in SrTiO₃ 65% too light. Two labs' masses for Al in ZnO themselves differ by a factor of 1.8. The rise of the absorption edge, or of the Fermi level over the valence edge, missed our check: for 10 donors in oxides and GaN, HSE06's was always above the measured one, by a median of 0.24 eV, or 82%, and the meta-GGAs' by 0.23 to 0.29 eV. It had the right order in 39 of the 41 pairs of one lab's samples that differ by over 0.05 eV. The gap's narrowing by carriers missed our check: for Si in β-Ga₂O₃ and Zn in GaAs, HSE06 gave only about 12% of that inferred from measurements, and the meta-GGAs about 5%. In our tests on F in ZnO and Al in Si, a cutoff of 620 eV with finer grids moved the meta-GGAs' change of gap, Fermi level and mass by at most 1%. For Al in 54 atoms of Si, a finer k-mesh moved HSE06's by 3%, 1% and under 1%. The array's shape matters. For 147 dopants in two shapes of cell, scaled to one concentration, r²SCAN's change of gap differed by a median of 0.012 eV (28% of it), and for one in ten by over 0.04 eV, or more than its own size. Between two shapes of cell, for 120 donors and acceptors in r²SCAN, the dopant's effect on the Fermi level differed by a median of 0.006 eV (2% of its depth), and for one in ten by over 0.04 eV (9%). Its effect on the mass differed by under 4% of the mass for nine in ten. ", "r²SCAN, a meta-GGA": {"k_mesh": "3×3×3, through Γ", "spin": "It was run without spin.", "outcome": "Each dopant gives 1 free hole to the host's valence band, or 2.3×10²⁰ cm⁻³.", "undoped_gap_eV": 1.208, "gap_change_eV": 0.026, "conduction_edge": {"shift_eV": 0.044, "weight_kept_percent": 98, "on_the_dopant_percent": 0.1}, "valence_edge": {"shift_eV": 0.018, "weight_kept_percent": 98, "on_the_dopant_percent": 0.1}, "free_holes": {"with_the_dopant": {"fermi_level_below_the_valence_edge_eV": 0.079, "fermi_level_below_the_conduction_edge_eV": 1.313, "absorption_edge's_rise_eV": 0.174, "optical_mass_in_electron_masses": 0.602, "unscreened_plasma_energy_eV": 0.719}, "undoped_in_a_uniform_background": {"gap_change_eV": 0.007, "fermi_level_below_the_valence_edge_eV": 0.081, "absorption_edge's_rise_eV": 0.157, "optical_mass_in_electron_masses": 0.588, "unscreened_plasma_energy_eV": 0.728}, "undoped_with_rigid_bands": {"fermi_level_below_the_valence_edge_eV": 0.081, "absorption_edge's_rise_eV": 0.15, "optical_mass_in_electron_masses": 0.586, "unscreened_plasma_energy_eV": 0.729, "states_at_the_fermi_level_per_eV_cm3": 4.3e+21}, "rigid_bands'_change_with_spin_orbit_coupling": {"fermi_level's_depth_eV": 0.075, "optical_mass_percent": 3}}, "band_at_the_fermi_surface": {"slope_over_the_undoped_band's": 0.97, "at_each_pair_of_k_points": [0.98, 0.97, 0.97, 0.97], "with_only_the_seven_nearest_put_down_to_the_array": 0.97, "with_the_array's_own_slowing": 0.96, "weight_kept_percent": 98, "on_the_dopant_percent": 0.2, "on_the_replaced_atom_when_undoped_percent": 0.3}, "scattering_potential_for_holes_eV_ang3": 27.0}, "TASK, a meta-GGA made for band gaps": {"k_mesh": "3×3×3, through Γ", "spin": "It was run without spin.", "outcome": "Each dopant gives 1 free hole to the host's valence band, or 2.3×10²⁰ cm⁻³.", "undoped_gap_eV": 1.981, "gap_change_eV": 0.026, "conduction_edge": {"shift_eV": 0.045, "weight_kept_percent": 98, "on_the_dopant_percent": 0.1}, "valence_edge": {"shift_eV": 0.019, "weight_kept_percent": 98, "on_the_dopant_percent": 0.1}, "free_holes": {"with_the_dopant": {"fermi_level_below_the_valence_edge_eV": 0.079, "fermi_level_below_the_conduction_edge_eV": 2.086, "absorption_edge's_rise_eV": 0.169, "optical_mass_in_electron_masses": 0.609, "unscreened_plasma_energy_eV": 0.715}, "undoped_in_a_uniform_background": {"gap_change_eV": 0.008, "fermi_level_below_the_valence_edge_eV": 0.081, "absorption_edge's_rise_eV": 0.153, "optical_mass_in_electron_masses": 0.593, "unscreened_plasma_energy_eV": 0.725}, "undoped_with_rigid_bands": {"fermi_level_below_the_valence_edge_eV": 0.081, "absorption_edge's_rise_eV": 0.145, "optical_mass_in_electron_masses": 0.592, "unscreened_plasma_energy_eV": 0.725, "states_at_the_fermi_level_per_eV_cm3": 4.3e+21}}, "band_at_the_fermi_surface": {"slope_over_the_undoped_band's": 0.97, "at_each_pair_of_k_points": [0.98, 0.97, 0.97, 0.97], "with_only_the_seven_nearest_put_down_to_the_array": 0.97, "with_the_array's_own_slowing": 0.96, "weight_kept_percent": 97, "on_the_dopant_percent": 0.1, "on_the_replaced_atom_when_undoped_percent": 0.3}, "scattering_potential_for_holes_eV_ang3": 27.0}, "LAK, a meta-GGA made for gaps and bonding": {"k_mesh": "3×3×3, through Γ", "spin": "It was run without spin.", "outcome": "Each dopant gives 1 free hole to the host's valence band, or 2.3×10²⁰ cm⁻³.", "undoped_gap_eV": 1.41, "gap_change_eV": 0.022, "conduction_edge": {"shift_eV": 0.041, "weight_kept_percent": 99, "on_the_dopant_percent": 0.1}, "valence_edge": {"shift_eV": 0.019, "weight_kept_percent": 98, "on_the_dopant_percent": 0.1}, "free_holes": {"with_the_dopant": {"fermi_level_below_the_valence_edge_eV": 0.078, "fermi_level_below_the_conduction_edge_eV": 1.51, "absorption_edge's_rise_eV": 0.168, "optical_mass_in_electron_masses": 0.606, "unscreened_plasma_energy_eV": 0.717}, "undoped_in_a_uniform_background": {"gap_change_eV": 0.003, "fermi_level_below_the_valence_edge_eV": 0.08, "absorption_edge's_rise_eV": 0.152, "optical_mass_in_electron_masses": 0.592, "unscreened_plasma_energy_eV": 0.725}, "undoped_with_rigid_bands": {"fermi_level_below_the_valence_edge_eV": 0.08, "absorption_edge's_rise_eV": 0.148, "optical_mass_in_electron_masses": 0.591, "unscreened_plasma_energy_eV": 0.726, "states_at_the_fermi_level_per_eV_cm3": 4.3e+21}}, "band_at_the_fermi_surface": {"slope_over_the_undoped_band's": 0.98, "at_each_pair_of_k_points": [0.98, 0.97, 0.97, 0.98], "with_only_the_seven_nearest_put_down_to_the_array": 0.97, "with_the_array's_own_slowing": 0.97, "weight_kept_percent": 98, "on_the_dopant_percent": 0.2, "on_the_replaced_atom_when_undoped_percent": 0.3}, "scattering_potential_for_holes_eV_ang3": 26.0}, "no_result": {"HSE06": "It wasn't run in this cell."}, "agreement": "The methods agree on the number of free carriers. At the undoped lattice the gap widens in r²SCAN, TASK and LAK. Against the rigid bands', the optical mass changes by no more than 8% in r²SCAN, TASK and LAK."}, "run_times": ["PBEsol relaxation of a doped cell in VASP, 6 runs (64 atoms): 443 to 1,404 s each on 8 vCPUs (AMD EPYC, Intel Xeon).", "r²SCAN relaxation of a doped cell in VASP, 3 runs (64 to 128 atoms): 514 to 3,044 s each on 32 vCPUs (AMD EPYC, Intel Xeon).", "r²SCAN bands of the doped cell in VASP (128 atoms): 3,725 s on 32 vCPUs (Intel Xeon).", "r²SCAN bands of the undoped cell in VASP (128 atoms): 5,510 s on 32 vCPUs (AMD EPYC).", "r²SCAN bands of the undoped cell with carriers in a uniform background in VASP (128 atoms): 4,606 s on 32 vCPUs (AMD EPYC).", "TASK bands of the doped cell in VASP (128 atoms): 3,035 s on 32 vCPUs (AMD EPYC).", "TASK bands of the undoped cell in VASP (128 atoms): 4,018 s on 32 vCPUs (Intel Xeon).", "TASK bands of the undoped cell with carriers in a uniform background in VASP (128 atoms): 3,218 s on 32 vCPUs (AMD EPYC).", "LAK bands of the doped cell in VASP (128 atoms): 4,389 s on 32 vCPUs (Intel Xeon).", "LAK bands of the undoped cell in VASP (128 atoms): 5,283 s on 32 vCPUs (AMD EPYC).", "LAK bands of the undoped cell with carriers in a uniform background in VASP (128 atoms): 5,740 s on 32 vCPUs (AMD EPYC).", "r²SCAN stress of the doped cell in VASP (128 atoms): 3,646 s on 32 vCPUs (AMD EPYC).", "r²SCAN stress of the undoped cell in VASP (128 atoms): 3,482 s on 32 vCPUs (AMD EPYC)."]}